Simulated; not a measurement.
{"formula": "C11H11Cl2N3O3", "space_group": "P-1", "property": "effective masses", "method": {"name": "r²SCAN+rVV10 without spin–orbit coupling or phonons, as the bare bands' conductivity masses, averaged over each edge's carriers at 300 K", "program": "The DFT code and BoltzTraP2 26.3.1", "known_error": "We have no test on crystals of molecules or on bands as narrow as its electrons', whose masses depend strongly on the functional, and whose real carriers often hop as small polarons."}, "notes": ["A carrier's mass is the harmonic mean over directions.", "The distance to the next band is the least at one k-point, among the states within 0.1 eV of the edge.", "A density-of-states mass gives the effective density of states at 300 K, and can lie under the conductivity mass where a band isn't parabolic.", "Values are capped at 50 mₑ. A heavier mass is only rough, and the interpolation's noise can make it far too light.", "Coordinates of k are in the reciprocal axes of the conventional cell.", "The remaining notes are on the crystal's structure and ground state.", "In a crystal of molecules, the gap in r²SCAN+rVV10 was typically 35 to 45% narrower than by G₀W₀ in our tests."], "values": {"electron_mass_mₑ": 7.2, "electron_masses_by_direction_mₑ": {"at 8° from a": 2.9, "at 5° from b": 15, "normal to the ab plane": "over 50"}, "electron_density_of_states_mass_mₑ": 6.1, "effective_density_of_conduction_states_at_300_K_per_cm3": 3.8e+20, "conduction_bottom_at": "zone-boundary point k = (0.5, 0, −0.5)", "distance_to_the_next_conduction_band_eV": 0.04, "hole_mass_mₑ": 3.0, "hole_masses_by_direction_mₑ": {"at 5° from a": 1.1, "at 2° from b": 12, "normal to the ab plane": "over 50"}, "hole_density_of_states_mass_mₑ": 5.2, "effective_density_of_valence_states_at_300_K_per_cm3": 3e+20, "valence_top_at": "Γ", "distance_to_the_next_valence_band_eV": 0.04}, "structure": {"cell": {"a": 6.007, "b": 8.072, "c": 13.551, "alpha": 109.89, "beta": 98.4, "gamma": 93.55}, "sites": [["C", "2i", 0.0102, 0.2101, 0.1141], ["C", "2i", 0.109, 0.2836, 0.0489], ["C", "2i", 0.1331, 0.2368, 0.2156], ["C", "2i", 0.1729, 0.9288, 0.7451], ["C", "2i", 0.1784, 0.6536, 0.4612], ["C", "2i", 0.242, 0.8018, 0.334], ["C", "2i", 0.3032, 0.9592, 0.8558], ["C", "2i", 0.3218, 0.38, 0.0822], ["C", "2i", 0.347, 0.3351, 0.2513], ["C", "2i", 0.437, 0.4057, 0.1839], ["C", "2i", 0.4437, 0.2145, 0.5364], ["H", "2i", 0.0894, 0.5368, 0.3957], ["H", "2i", 0.1303, 0.1877, 0.3554], ["H", "2i", 0.0534, 0.7389, 0.4944], ["H", "2i", 0.1033, 0.881, 0.3553], ["H", "2i", 0.1737, 0.6832, 0.2643], ["H", "2i", 0.2713, 0.6118, 0.522], ["H", "2i", 0.2977, 0.9035, 0.9906], ["H", "2i", 0.3483, 0.1384, 0.5733], ["H", "2i", 0.3735, 0.8777, 0.3139], ["H", "2i", 0.3925, 0.4356, 0.03], ["H", "2i", 0.4364, 0.3543, 0.3305], ["O", "2i", 0.2526, -0.0117, 0.6844], ["O", "2i", 0.352, 0.261, 0.4635], ["O", "2i", 0.49, 0.0473, 0.8869], ["N", "2i", 0.0351, 0.1672, 0.2812], ["N", "2i", 0.2029, 0.8847, 0.9168], ["N", "2i", 0.3357, 0.7488, 0.4219], ["Cl", "2i", 0.0405, 0.7424, 0.0751], ["Cl", "2i", 0.3011, 0.4662, 0.7725]], "relaxed_in": "r²SCAN+rVV10", "starting_structure": "a measured one from the Crystallography Open Database"}, "ground_state": {"method": "r²SCAN+rVV10", "program": "dft", "energy_above_hull_meV_per_atom": 257, "magnetic_order": "none"}, "notes_on_the_results": {"notes": ["Electrons, whose edge lies at the zone-boundary point k = (0.5, 0, −0.5): 2.90 mₑ at 8° from a, 15.0 at 5° from b and 130 normal to the ab plane, with a harmonic mean of 7.15. Their density-of-states mass, with all bands and valleys, is 6.08 mₑ. At the edge's own wavevector, the next band lies 0.13 eV higher. Among the states within 0.1 eV of the edge, that vertical distance falls to about 0.04 eV.", "Holes, whose edge lies at Γ: 1.08 mₑ at 5° from a, 11.9 at 2° from b and 290 normal to the ab plane, with a harmonic mean of 2.96. Their density-of-states mass, with all bands and valleys, is 5.21 mₑ. At the edge's own wavevector, the next band lies 0.06 eV lower. Among the states within 0.1 eV of the edge, that vertical distance falls to about 0.04 eV.", "The remaining notes are on the crystal's structure and ground state.", "Its volume ends 8% smaller than in the measured structure from which it began. The calculation leaves out thermal and zero-point expansion."]}, "run_times": {"this_property": ["r²SCAN+rVV10 single point with band energies, 6 runs (60 atoms, 20 k-points): from 10 s (bands at 1 k-point) to 51 s (bands at 320 k-points) on 16 vCPUs (AMD EPYC), summing to 3.3 min.", "BoltzTraP2, band interpolation and Boltzmann transport (60 atoms, 4 bands, 574 irreducible k-points): 5 s on 4 vCPUs (AMD EPYC).", "Together these used 53 vCPU-minutes."]}}